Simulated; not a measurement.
{"fragment": "CCHCH2CHCCCH2CO", "formula": "C8H6O", "face": "Ir(111)", "about": "Part of a network of reactions for the thermal atomic layer deposition of Ir on itself. The slab was cut from the crystal at rev-vdW-DF2's lattice (a = 3.859 Å), and is 11.1 Å thick, with its lowest 67% of atoms held. In rev-vdW-DF2's tests of this slab with Cl, CO and an adatom, a finer k-mesh than the energies' moved an energy of adsorption by up to 0.02 eV (1.0%), a wider cell (where the site was the same) by 0.05 eV (2.3%), and more held layers by 0.06 eV (2.9%), where the percentages are of those energies' mean size.", "method": "Plane-wave PAW DFT. rev-vdW-DF2 made the structures and vibrations, from starts that learned potentials proposed, and r²SCAN+rVV10, optB88-vdW and RPBE are single points on those structures. optB88-vdW is close kin to rev-vdW-DF2, so their agreement shows little, and RPBE has no dispersion, so it binds large fragments too weakly. A star marks what is adsorbed. Each fragment is alone in its cell on a clean face, where a film that grows is crowded and rough. Energies are electronic, with no zero-point energy unless they say so. The slab is Ir96, with its lowest 64 atoms held, in a cell of 1.03 nm² by 27.5 Å, with a dipole correction. Its k-mesh is 2×2 shifted for structures and 3×3 shifted for energies, which are extrapolated from a Gaussian smearing of 0.2 eV. Each energy had a search for lower electronic states. rev-vdW-DF2's also tested for a magnet, and the other methods have spin only where it found one. Free molecules and solids were relaxed in rev-vdW-DF2 too, in cells and meshes of their own, and each method has one cutoff for them and the slab. Atoms count as bonded within 1.22 times the sum of their covalent radii plus 0.1 Å, and hollows of different stacking aren't told apart. Wavenumbers are with the slab held still, so by the reduced mass the stretch of a bond to one of its atoms is too low, by up to about half where that atom is much the lighter.", "search": "The learned potential PET-MAD relaxed 112 starts, which were made by docking it at random sites. It then tried 96 changes to the lowest. Another learned potential relaxed 144 more starts. DFT relaxed 3 of the proposed structures.", "known_errors": ["Against 9 binding energies of H, O and small molecules on Ru, Rh and Ir, derived from measurements, the mean absolute error was 0.33 eV (29% of the mean size) in rev-vdW-DF2, 0.49 (43%) in r²SCAN+rVV10, 0.33 (29%) in optB88-vdW and 0.29 (25%) in RPBE. In rev-vdW-DF2, all of them were too strong. RPBE's error is mostly that of NH₃ and two alkanes, which it binds too weakly or not at all. In rev-vdW-DF2, 7 differences between them of over 0.2 eV (0.61 on average) were 25% off, and 100% had the right sign. So rev-vdW-DF2 missed our pass mark (0.2 eV and 25%, with differences under 50% off and 85% right in sign). Trends between faces are barely tested. No measured case had a halogen, a precursor or a large ligand, or was on Mo or a compound.", "A random 75 early fragments were searched again, about three times as hard and from another seed. In rev-vdW-DF2 that found a state over 0.1 eV lower (3% of a mean formation energy) in 6 of them, by at most 0.8 eV. The larger ones among them had had about 50 to 65 starts on PET-MAD, where later ones have 112."], "first_starts_that_became_something_else_on_PET-MAD": {"CHCCH2CHCCCH2CO*": 3, "cyclo[C(O)CH(C)CH2CHCCCH2]*": 2, "CCHCH2CHCCCHCO* + H*": 2, "cyclo[C(CCH2CO)CCHCH2CH]*": 1, "others": 2}, "formation_energy_eV": {"reaction": "8 CH4(g) + H2O(g) → CCHCH2CHCCCH2CO* + 14 H2(g)", "rev-vdW-DF2": 7.12, "r²SCAN+rVV10": 7.88, "optB88-vdW": 7.29, "RPBE": 10.16, "range": "3.04 eV, 37% of their mean size (0.76 eV without RPBE)", "signs": "agree"}, "in_rev-vdW-DF2": {"bonded": "C to 3 Ir; C to 1 Ir (×3); C to 2 Ir (×2)", "bonds_to_the_slab_Å": {"C1–Ir(s)": [1.98, 2.02, 2.09], "C2–Ir(s)": [2.26], "C7–Ir(s)": [2.18], "C9–Ir(s)": [2.04, 2.17], "C10–Ir(s)": [2.1, 2.14], "C14–Ir(s)": [2.04]}, "own_bonds_Å": {"C1–C2": 1.41, "C2–C4": 1.51, "C4–C7": 1.53, "C7–C9": 1.48, "C9–C10": 1.42, "C10–C11": 1.5, "C11–C14": 1.54, "C14–O15": 1.21}, "bader_charge_e": -0.75, "bader_charges_e": {"C1": -0.38, "C2": -0.05, "C4": 0.06, "C7": -0.06, "C9": -0.21, "C10": -0.18, "C11": 0.04, "C14": 0.86, "O15": -1.09}, "work_function_eV": {"clean": 5.75, "with_it": 4.86}, "d_band_centre_of_the_bonded_atoms_when_clean_eV": -2.13, "largest_move_of_a_slab_atom_Å": 0.17, "wavenumbers_cm-1": "54 159 164 208 236 292 315 329 369 413 426 443 486 508 524 554 583 664 726 804 836 847 874 925 951 967 1009 1094 1119 1170 1172 1211 1235 1303 1358 1368 1375 1409 1652 2851 2909 2955 2964 2970 3038", "poses_and_their_eV_above_it_on_the_structures_mesh": [["C to 3 Ir; C to 1 Ir (×3); C to 2 Ir (×2)", 0.0], ["C to 3 Ir; C to 1 Ir (×3); C to 2 Ir (×2); O to 1 Ir", 0.23], ["C to 3 Ir; C to 1 Ir (×3); C to 2 Ir", 0.66]], "structure_Å": "C1 0.00 0.00 1.30; C2 -0.81 -0.68 2.23; H3 -1.56 -0.09 2.78; C4 -0.35 -1.94 2.91; H5 0.08 -1.66 3.89; H6 -1.22 -2.58 3.13; C7 0.69 -2.77 2.14; H8 0.93 -3.69 2.69; C9 1.87 -2.07 1.61; C10 3.29 -2.04 1.71; C11 4.19 -2.58 2.78; H12 3.73 -3.42 3.32; H13 4.44 -1.80 3.52; C14 5.52 -3.09 2.18; O15 6.46 -3.35 2.90; Ir(s) -1.45 -0.88 0.07; Ir(s) 1.38 -0.82 0.07; Ir(s) -0.03 1.56 0.08; Ir(s) -0.02 -3.29 0.14; Ir(s) 2.76 -3.26 0.04; Ir(s) 4.08 -0.87 0.16; Ir(s) 5.52 -3.26 0.15"}, "run_times": ["a search for a fragment's poses with the learned potential PET-MAD (111 atoms): 1,090 s on 16 vCPUs (AMD EPYC).", "relaxations with a learned potential, and not DFT (111 atoms): 12 s on one shared H100.", "rev-vdW-DF2 relaxation of a slab, 4 runs (96 to 111 atoms): 58 to 246 s each on 16 vCPUs (AMD EPYC).", "rev-vdW-DF2 single point on a slab, with a search for lower electronic states, 3 runs (96 to 111 atoms): 30 to 649 s each on 16 vCPUs (AMD EPYC).", "r²SCAN+rVV10 single point on a slab, with a search for lower electronic states, 2 runs (96 to 111 atoms): 206 to 377 s each on 16 vCPUs (AMD EPYC).", "optB88-vdW single point on a slab, with a search for lower electronic states, 2 runs (96 to 111 atoms): 52 to 103 s each on 16 vCPUs (AMD EPYC).", "RPBE single point on a slab, with a search for lower electronic states, 2 runs (96 to 111 atoms): 39 to 100 s each on 16 vCPUs (AMD EPYC).", "rev-vdW-DF2 force constants of an adsorbate by finite differences in the DFT code, 3 runs (111 atoms): 923 to 1,170 s each on 16 vCPUs (AMD EPYC)."]}